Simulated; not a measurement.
{"formula": "RhTeS2", "space_group": "R-3m", "property": "relaxed structure and formation energy", "method": {"name": "r²SCAN", "program": "dft", "known_error": "On compounds other than oxides and halides in our tests, it missed measured formation enthalpies by 0.06 eV per atom and volumes by 1.6% on average. Its competing phases and elements may have used any of our builds. Put on one zero, their energies agreed within 0.13 meV per atom in nine of ten, but about one magnetic run in fifty ended in another state."}, "notes": ["A learned potential took the relaxation's first steps, and DFT finished it. No distortion of lower symmetry was looked for, except any that an order of spins or orbitals brings, so the crystal may be unstable against one.", "The values with spin–orbit coupling rest on a further run, with no atom moved. All the others leave it out.", "The hull is built from a list of measured and predicted phases of these elements, in the same method. Most of those were relaxed by a learned potential and then loosely by DFT, which in a few left the potential's cell as it was.", "In our tests the cohesive energies of 22 transition metals missed by 0.4 eV per atom on average, and a compound carries its elements' errors in proportion.", "The states at the Fermi level are averaged over about 0.1 eV.", "The formation energy is relative to fcc Rh, trigonal Te and orthorhombic S₈.", "Our list of phases has no other structure of this formula, so none was compared."], "values": {"formation_energy_eV_per_atom": -0.339, "energy_above_hull_meV_per_atom": 92, "cohesive_energy_eV_per_atom": 3.74, "band_gap_eV": 0.0, "states_at_fermi_level_per_eV_per_atom": 0.29, "unenhanced_sommerfeld_coefficient_mJ_per_K2_per_mol_of_atoms": 0.68, "density_g_per_cm3": 5.77, "volume_Å3_per_atom": 21.18, "magnetic_order": "none", "formation_energy_with_spin_orbit_eV_per_atom": -0.343, "band_gap_with_spin_orbit_eV": 0.0, "states_at_fermi_level_with_spin_orbit_per_eV_per_atom": 0.29, "dimensions_of_bonding": 3, "is_polar": false, "nearest_neighbours_Å": {"Rh–S": 2.38, "Te–S": 2.66}, "neighbours": {"Rh": "6 S at 2.38 Å [RhS₆ octahedron, angles 83 to 97°]", "Te": "2 S at 2.66 Å (180° apart)", "S": "3 Rh at 2.38 Å and 1 Te at 2.66 Å"}, "shortest_distances_of_other_pairs_Å": {"Rh–Rh": 3.57}, "lowest_mixture_of_other_formulas": [{"formula": "Rh3S8", "space_group": "P2_1/c", "share_of_atoms": 0.688, "formation_energy_eV_per_atom": -0.496, "structure_is_by_analogy": true}, {"formula": "Rh3Te8", "space_group": "R-3", "share_of_atoms": 0.229, "formation_energy_eV_per_atom": -0.394, "structure_is_from": "the Materials Project"}, {"formula": "Te", "share_of_atoms": 0.083}], "energy_above_that_mixture_meV_per_atom": 92}, "structure": {"cell": {"a": 3.571, "c": 23.022}, "sites": [["Rh", "3a", 0, 0, 0], ["Te", "3b", 0, 0, 0.5], ["S", "6c", 0, 0, 0.3847]], "relaxed_in": "r²SCAN", "before_relaxation": {"source": "a calculated one from the Alexandria database", "space_group": "R-3m", "cell": {"a": 3.597, "c": 23.083}, "sites": [["Rh", "3a", 0, 0, 0], ["Te", "3b", 0, 0, 0.5], ["S", "6c", 0, 0, 0.3844]]}}, "notes_on_the_results": {"notes": ["Through its 6 S, Rh shares edges with 6 Rh. That count leaves out Te.", "No lower state came from starting with parallel or opposed spins. The first, coarse run had moments, which died in the relaxation."]}, "run_times": {"relaxation_and_ground_state": ["The learned potential PET-MAD, first guess at the structure, which DFT may not use (4 atoms): 12 s on 4 vCPUs (Intel Xeon).", "r²SCAN single point, 8 runs: from 6 s (4 atoms, 400 k-points, light settings) to 26 s (8 atoms, 200 k-points, spin-polarised, light settings) on 4 vCPUs (Intel Xeon), summing to 1.8 min.", "r²SCAN relaxation, 2 runs (4 atoms, 512 k-points, spin-polarised, 5 steps): 20 s each on 4 vCPUs (Intel Xeon).", "r²SCAN relaxation (4 atoms, 2,700 k-points, 4 steps): 11 s on 16 vCPUs (AMD EPYC).", "r²SCAN single point with band energies (4 atoms, 578 k-points, bands at 267 k-points): 10 s on 4 vCPUs (Intel Xeon).", "r²SCAN single point with density of states (4 atoms, 2,000 k-points): 11 s on 4 vCPUs (Intel Xeon).", "r²SCAN+SOC single point with density of states (4 atoms, 2,000 k-points): 19 s on 16 vCPUs (AMD EPYC).", "Together these used 20 vCPU-minutes."]}}